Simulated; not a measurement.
{"formula": "PbPtF6", "space_group": "R-3m", "property": "refractive index and optical absorption", "method": {"name": "r²SCAN by independent particles, moved to HSE06's gap, without excitons, local fields, phonons or spin–orbit coupling", "program": "dft", "known_error": "In our tests on 54 crystals with direct gaps over 1.2 eV, it missed the refractive index measured below the gap by 3% on average, while Abbe numbers were about a quarter too high, and absorption near the edge was often only half the measured."}, "notes": ["If p, d or f levels of Pb and Pt form a band edge, spin–orbit coupling mixes them, which can brighten a weak or forbidden transition, though not one that parity forbids, and can shrink the spread between polarisations.", "If this gap lies between the filled and the empty d levels of Pt, excitations within that shell can absorb light far below it.", "The onsets share the error of HSE06's gap. We have no test on such crystals, and in our tests on nine compounds of Pd, Pt or Ir without moments, none an oxide, fluoride or chloride, HSE06 missed the measured gap by 0.3 eV on average, either way.", "In our tests on five halides of Tl or Pb, HSE06's gap with the coupling was 0.4 to 1.0 eV narrower than the measured one.", "Coordinates of k are in the reciprocal axes of the conventional cell.", "The remaining notes are on the crystal's structure and ground state.", "A real form can lie above another if it is made at high pressure or temperature. DFT can also misrank two forms, as r²SCAN puts rutile above anatase, and hcp Co above bcc.", "In our tests on compounds of Rh, Ir, Pd, Pt or Au with oxygen or a halogen, the gap in r²SCAN was typically 30 to 50% narrower than HSE06's, which may itself be too wide.", "With spin–orbit coupling a gap in r²SCAN is usually too narrow, so it needn't be nearer the real one than the gap without."], "caution": "Some of these results are doubtful; see the notes after them.", "structure": {"cell": {"a": 7.294, "c": 7.094}, "sites": [["Pb", "3a", 0, 0, 0], ["Pt", "3b", 0, 0, 0.5], ["F", "18h", 0.1184, 0.8816, 0.6743]], "relaxed_in": "r²SCAN", "starting_structure": "a calculated one from the Materials Project"}, "values": {"refractive_index_at_long_wavelengths": 1.81, "electronic_permittivity": 3.27, "refractive_index_at_589_nm": 1.84, "refractive_index_at_589_nm_by_polarisation": {"across c": 1.81, "along c": 1.89}, "birefringence_at_long_wavelengths": 0.071, "birefringence_at_589_nm": 0.074, "abbe_number": 40, "onset_of_direct_absorption_at_1_per_μm_eV": 4.51, "onset_above_band_gap_eV": 0.65, "onset_of_direct_absorption_at_10_per_μm_eV": 6.78, "direct_absorption_at_589_nm_per_μm": 0, "efficiency_of_an_ideal_solar_cell_0.5_μm_thick_by_direct_absorption_percent": 0.0}, "ground_state": {"method": "r²SCAN", "program": "dft", "energy_above_hull_meV_per_atom": 9, "magnetic_order": "none"}, "notes_on_the_results": {"notes": ["Every transition is moved up by 1.62 eV, which makes the least direct gap 4.34 eV, as in HSE06. The band gap in HSE06 is 3.85 eV, and without phonons nothing is absorbed between the two.", "The transition across r²SCAN's least direct gap, at the zone-boundary point k = (0, 1, 0.5), is forbidden or nearly so: its Kane energy 2|p|²/m is under 0.01 eV. The first transition at that point whose mean Kane energy is 1 eV or more lies 1.22 eV higher.", "Some polarisation reaches 1 per μm at 4.49 eV, and at 4.70 eV all of them do, a spread of 0.22 eV. By axis, it is first reached at 4.49 eV across c and 4.70 eV along c.", "Up to 11 eV, the mean ε₂, smoothed, has peaks of 0.33 at 5.3 eV, 6.3 at 7.5 eV and 5.5 at 9.6 eV.", "Spin–orbit coupling, which is left out, narrows the least direct gap by 0.47 eV, and may move the onsets by as much.", "The remaining notes are on the crystal's structure and ground state.", "The crystal lies 9 meV per atom above another structure of this formula, one from our own calculations in space group R-3."]}, "run_times": {"this_property": ["HSE06 single point with band energies (8 atoms, 5×5×5 k-mesh, bands at 4 k-points): 15 s on 16 vCPUs (AMD EPYC).", "r²SCAN single point with independent-particle optics, 2 runs (8 atoms, 160 k-points): 7 s (1 k-point for the optics, 19 empty bands) and 1.7 min (30 empty bands) on 4 vCPUs (AMD EPYC).", "Together these used 11 vCPU-minutes."]}}